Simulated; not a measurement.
{"formula": "Zr2TiNi2Pd2As4", "space_group": "Pm", "property": "relaxed structure and formation energy", "method": {"name": "r²SCAN", "program": "dft", "known_error": "On compounds other than oxides and halides in our tests, it missed measured formation enthalpies by 0.06 eV per atom and volumes by 1.6% on average. Its competing phases and elements may have used any of our builds. Put on one zero, their energies agreed within 0.13 meV per atom in nine of ten, but about one magnetic run in fifty ended in another state."}, "notes": ["A learned potential took the relaxation's first steps, and DFT finished it. No distortion of lower symmetry was looked for, except any that an order of spins or orbitals brings, so the crystal may be unstable against one.", "The hull is built from a list of measured and predicted phases of these elements, in the same method. Most of those were relaxed by a learned potential and then loosely by DFT, which in a few left the potential's cell as it was.", "In our tests the cohesive energies of 22 transition metals missed by 0.4 eV per atom on average, and a compound carries its elements' errors in proportion.", "The states at the Fermi level are averaged over about 0.1 eV.", "A label such as Zr1 counts that element's sites, in the structure's order.", "The formation energy is relative to ω-Zr (lower in r²SCAN than its usual form), ω-Ti (lower in r²SCAN than its usual form), ferromagnetic fcc Ni, fcc Pd (ferromagnetic in r²SCAN, unlike the real metal; the moments lower that metal by about 10 meV per Pd atom) and black As (not its usual form).", "Our list of phases has no other structure of this formula, so none was compared."], "values": {"formation_energy_eV_per_atom": -0.829, "energy_above_hull_meV_per_atom": 42, "cohesive_energy_eV_per_atom": 4.92, "band_gap_eV": 0.0, "states_at_fermi_level_per_eV_per_atom": 0.16, "unenhanced_sommerfeld_coefficient_mJ_per_K2_per_mol_of_atoms": 0.37, "density_g_per_cm3": 7.87, "volume_Å3_per_atom": 16.5, "magnetic_order": "none", "dimensions_of_bonding": 3, "is_polar": true, "nearest_neighbours_Å": {"Ni–As": 2.36, "Pd–As": 2.5, "Ti–As": 2.55, "Zr–As": 2.73}, "neighbours": {"Zr1": "5 As (2 at 2.76, 1 at 2.85 and 2 at 2.94 Å), 2 Ni at 2.79 and 3.11 Å, 4 Pd (2 at 2.90 and 2 at 2.92 Å), 2 Ti at 3.34 and 3.42 Å and 2 Zr at 3.41 Å", "Zr2": "5 As (1 at 2.73, 2 at 2.74 and 2 at 2.82 Å), 2 Pd at 2.80 and 3.12 Å, 4 Ni (2 at 2.86 and 2 at 3.02 Å) and 2 Zr at 3.41 Å [1 more As at 3.52 Å]", "Ti": "5 As (1 at 2.55, 2 at 2.61 and 2 at 2.79 Å), 2 Ni at 2.91 and 3.07 Å, 4 Pd (2 at 2.96 and 2 at 2.98 Å) and 2 Zr at 3.34 and 3.42 Å", "Ni1": "4 As (1 at 2.36, 2 at 2.39 and 1 at 2.48 Å), 2 Pd at 2.81 Å, 1 Ti at 2.91 Å and 3 Zr (2 at 3.02 and 1 at 3.11 Å)", "Ni2": "4 As (3 at 2.38 and 1 at 2.71 Å), 2 Pd at 2.71 Å, 3 Zr (1 at 2.79 and 2 at 2.86 Å) and 1 Ti at 3.07 Å", "Pd1": "4 As (1 at 2.50, 2 at 2.56 and 1 at 2.63 Å), 2 Ni at 2.71 Å, 3 Zr (1 at 2.80 and 2 at 2.90 Å) and 2 Ti at 2.98 Å [PdAs₄ tetrahedron, angles 97 to 114°]", "Pd2": "4 As (1 at 2.51, 2 at 2.52 and 1 at 2.59 Å), 2 Ni at 2.81 Å, 3 Zr (2 at 2.92 and 1 at 3.12 Å) and 2 Ti at 2.96 Å", "As1": "2 Ni at 2.36 and 2.71 Å, 1 Ti at 2.55 Å, 2 Pd at 2.56 Å and 2 Zr at 2.82 Å", "As2": "2 Ni at 2.38 and 2.48 Å, 2 Pd at 2.52 Å and 3 Zr (2 at 2.74 and 1 at 2.85 Å)", "As3": "2 Ni at 2.39 Å, 2 Pd at 2.50 and 2.51 Å, 3 Zr (1 at 2.73 and 2 at 2.76 Å) and 2 Ti at 2.79 Å", "As4": "2 Ni at 2.38 Å, 2 Pd at 2.59 and 2.63 Å, 2 Ti at 2.61 Å and 2 Zr at 2.94 Å"}, "shortest_distances_of_other_pairs_Å": {"Ti–Ti": 3.83, "Ni–Ni": 3.83, "Pd–Pd": 3.83}, "lowest_mixture_of_other_formulas": [{"formula": "Zr3Pd4As4", "space_group": "Pm", "share_of_atoms": 0.485, "formation_energy_eV_per_atom": -0.934, "structure_is_from": "OQMD"}, {"formula": "Ti3Ni4As4", "space_group": "Pm", "share_of_atoms": 0.333, "formation_energy_eV_per_atom": -0.76, "structure_is_from": "OQMD"}, {"formula": "Zr2Ni3As3", "space_group": "Pnma", "share_of_atoms": 0.147, "formation_energy_eV_per_atom": -0.861, "structure_is_from": "OQMD"}, {"formula": "Zr2NiAs2", "space_group": "P6_3/mmc", "share_of_atoms": 0.028, "formation_energy_eV_per_atom": -1.142, "structure_is_from": "the Materials Project"}, {"formula": "ZrPd3", "space_group": "P6_3/mmc", "share_of_atoms": 0.007, "formation_energy_eV_per_atom": -0.847, "structure_is_from": "the Materials Project"}], "energy_above_that_mixture_meV_per_atom": 42}, "structure": {"cell": {"a": 6.428, "b": 3.827, "c": 7.376, "beta": 90.11}, "sites": [["Zr", "1a", 0, 0, 0], ["Zr", "1b", 0.0692, 0.5, 0.6217], ["Ti", "1a", 0.507, 0, 0.1419], ["Ni", "1a", 0.3971, 0, 0.7591], ["Ni", "1a", 0.908, 0, 0.3698], ["Pd", "1b", 0.1748, 0.5, 0.253], ["Pd", "1b", 0.6857, 0.5, 0.8793], ["As", "1a", 0.3207, 0, 0.4461], ["As", "1a", 0.7695, 0, 0.6695], ["As", "1b", 0.3005, 0.5, 0.9326], ["As", "1b", 0.7664, 0.5, 0.2234]], "relaxed_in": "r²SCAN", "before_relaxation": {"source": "a calculated one from the Open Quantum Materials Database", "space_group": "Pm", "cell": {"a": 6.438, "b": 3.842, "c": 7.448, "beta": 90.11}, "sites": [["Zr", "1a", 0, 0, 0], ["Zr", "1b", 0.0714, 0.5, 0.6237], ["Ti", "1a", 0.5078, 0, 0.1389], ["Ni", "1a", 0.3954, 0, 0.7569], ["Ni", "1a", 0.908, 0, 0.3717], ["Pd", "1b", 0.1778, 0.5, 0.2551], ["Pd", "1b", 0.6846, 0.5, 0.8762], ["As", "1a", 0.3264, 0, 0.4445], ["As", "1a", 0.7687, 0, 0.6687], ["As", "1b", 0.3009, 0.5, 0.9347], ["As", "1b", 0.7666, 0.5, 0.2217]]}}, "notes_on_the_results": {"notes": ["Through its 5 As, Zr1 shares edges with 4 Zr, 2 Ti, 2 Ni and 4 Pd, and corners with 4 Ti, 6 Ni and 2 Pd. Through its 5 As, Zr2 shares edges with 4 Zr, 4 Ni and 2 Pd, and corners with 4 Ti, 2 Ni and 6 Pd. Through its 5 As, Ti shares edges with 2 Zr, 2 Ti, 2 Ni and 4 Pd, and corners with 8 Zr, 6 Ni and 2 Pd. Through its 4 As, Ni1 shares edges with 3 Zr, 1 Ti and 2 Pd, and corners with 5 Zr, 3 Ti, 4 Ni (Ni–As–Ni 107 to 127°) and 4 Pd. Through its 4 As, Ni2 shares edges with 3 Zr, 1 Ti and 2 Pd, and corners with 3 Zr, 3 Ti, 4 Ni (Ni–As–Ni 107 to 127°) and 4 Pd. Through its 4 As, Pd1 shares edges with 3 Zr, 2 Ti and 2 Ni, and corners with 3 Zr, 2 Ti, 4 Ni and 4 Pd (Pd–As–Pd 97 to 118°). Through its 4 As, Pd2 shares edges with 3 Zr, 2 Ti and 2 Ni, and corners with 5 Zr, 4 Ni and 4 Pd (Pd–As–Pd 99 to 118°).", "No lower state came from starting with parallel or opposed spins.", "It has no gap, as the valence and conduction bands overlap, by at least 0.24 eV."]}, "run_times": {"relaxation_and_ground_state": ["The learned potential PET-OMat, first guess at the structure, which DFT may not use (11 atoms): 9 s on 4 vCPUs (AMD EPYC).", "r²SCAN single point, 4 runs (11 atoms): from 29 s (54 k-points, spin-polarised) to 59 s (192 k-points, light settings) on 4 vCPUs, summing to 2.6 min.", "r²SCAN single point, 8 runs: from 15 s (11 atoms, 192 k-points, spin-polarised, light settings) to 61 s (22 atoms, 90 k-points, spin-polarised, light settings) on 16 vCPUs (Intel Xeon), summing to 5.0 min.", "r²SCAN relaxation (11 atoms, 210 k-points, 6 steps): 31 s on 16 vCPUs (Intel Xeon).", "r²SCAN single point with band energies, 3 runs (11 atoms, 240 k-points): from 16 s (bands at 334 k-points) to 1.8 min (bands at 1,109 k-points) on 16 vCPUs, summing to 2.4 min.", "r²SCAN single point with band energies (11 atoms, 240 k-points, bands at 10 k-points): 29 s on 4 vCPUs (AMD EPYC).", "Together these used 2.3 vCPU-hours."]}}